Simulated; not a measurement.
{"film": "amorphous InGaZnO₄ of low density (4.75 g/cm³)", "defect": "one N in place of an O", "series": "N atoms in place of O in amorphous InGaZnO₄ of low density (4.75 g/cm³), from site to site", "method": "Plane-wave PAW DFT in our DFT code, at the one k-point (¼, ¼, ¼) and at the film's own fixed lattice. r²SCAN found the structures, with the middle of a smooth cutoff at 330 eV in the searches and then at 540 eV. HSE06, DD-PBE0 and HISS are single points at those structures, at 510 eV. DD-PBE0 has 1/ε∞ = 0.337 of exact exchange, by the film's calculated ε∞, and HISS is a double range-separated hybrid. An even number of electrons was relaxed without spin, and then tested for a lower magnetic state in r²SCAN, but not in the hybrids. \"HSE06, relaxed\" is no single point, but has each structure converged again in HSE06. At each charge DFT relaxed starting structures about the site. Where a first round of those gave a form of the wanted sort, with an even number of electrons, a learned potential proposed more. The lowest form of that sort was taken, which needn't be the lowest in the cell. Where hops were searched, it then settled, step by step, into any lower minimum that it reaches with its charge kept, either over less than 0.2 eV or, if that minimum is no hop away, by a way no higher than its lowest hop. The film wasn't annealed about it. At −1 it's the ion N³⁻ at the chosen O's site, or within 2.5 Å of it. At 0 that N has one hole, and at +1 it's bonded to a neighbouring O, wherever the two then lie. A lone N with two holes, or one that is bonded to several O, wasn't searched. A single hole counts as trapped if two atoms have at least 0.45 of its spin in r²SCAN, by Hirshfeld's moments. r²SCAN tends to spread a hole, and to distort the film too little about it. It may find none where a hybrid would, and the hybrids' single points may bind one too weakly. That, or a missed form, would make the correlation energy U too low. A formation energy has the Fermi level at the same method's conduction edge, counts N from ½N₂ and O from ½O₂ at rest, and has Kumagai and Oba's correction for a charge's images. A level (q/q′) is the Fermi level at which those charges' lowest forms tie. Unless they say otherwise, levels are counted from the same method's conduction edge in the perfect cell, with its atoms at rest, so a positive one is in the band. The valence edge is that cell's highest filled level, and a level under it means that the holes would rather be in the band. Two charges' forms may lie at different places, and what is calculated from both then includes the energy of that move. The edges are from a 2×2×2 mesh through Γ. Electrons that spread over more than a quarter of the atoms are the band's, and give no value. Atoms' charges and spins, lengths and harmonic wavenumbers are r²SCAN's, the last with all but the defect's own atoms held. A free energy adds the ideal gases, those atoms' modes and an O₂'s spin states, less the chosen O's three modes for each O of the film that those atoms include or replace, and no other change in the film's vibrations or edges. To see whether the glass itself had relaxed, each of r²SCAN's forms was undone and relaxed, which can miss a gain. A form one hop away wasn't, and may include one. It's the end of a hop that was recorded, and others may end lower. In, Ga and Zn count as bonded to O, F or N within 2.65, 2.35 and 2.5 Å, and to Cl within 0.35 more. Two anions are bonded within 2.1 Å, or 2.3 with Cl. A metal's count of O leaves out an added O₂. Its bond to O is broken or made if it passes that length by 0.15 Å on both sides. Coordinates are in Å from the middle of the defect's anions, or from the O that has most of a lone hole, as are a form's distances to the chosen site and to other forms. The film's change leaves out any atom that is added or taken out, with its bonds.", "film's_making": "The film is modelled by 8 cubic, periodic and stoichiometric cells of 168 atoms, with no surface and no hydrogen of their own. A learned potential cooled each from a melt, at 10 K/ps from 1,900 to 700 K, in a swollen box that it then released, which left it less dense, with wider voids. r²SCAN relaxed the cells to zero pressure, though a cube keeps a shear stress of about 1 GPa, and aged them: it put a vacancy (neutral, and +2) or a proton at each O, or a hydride beside each metal atom, relaxed, undid that and relaxed again, and kept any form that was over 0.04 eV lower with no O–O or metal–metal bond. A wider search can still find lower ones. A sputtered or ALD film isn't made so, and its structure may differ.", "known_errors": "At 30 sites of ten such defects in three compositions, r²SCAN's search was repeated with up to twice the starts and other random shakes. Of their 55 forms, 51 kept their energy within 0.05 eV. The other four differed by 0.3 to 0.5 eV (20 to 35% of r²SCAN's mean gap), two each way, so a search can miss a lower form. In cells four times as large, relaxed again in r²SCAN at the lower cutoff and with no new search, 55 formation energies moved by 0.13 eV, and 39 levels by 0.12 (root mean squares; both about 9% of that gap). Those of charged added O, of two holes and of two trapped electrons moved by up to 0.5. At the same structures, 16 r²SCAN levels differed in VASP by 0.04 eV, and 47 formation energies by 0.08 (root mean squares; 3 and 6% of that gap). From each method's conduction edge, 27 two-electron levels of added O, and of N, F or Cl in an O's place, lay on average 0.60 eV higher in r²SCAN than in the RPA with G₀W₀'s edge, and 0.42 higher in HSE06 (20 and 14% of G₀W₀'s gap). DD-PBE0's and HISS's differed from the RPA's by 2 and 4% of it (root mean squares).", "lab_check": "No energy or level of this defect in an amorphous film was compared with a measurement, so those and their trends with composition are unchecked. In crystals, the enthalpies of making Zn₃N₂, GaN and InN from their metals' oxides and N₂, with O₂ given off, were compared with measured ones, at 298 K and with r²SCAN's harmonic modes. HSE06's were 8% too low (0.39 eV for each N; a root mean square), which misses our bar of 0.2 eV, DD-PBE0's 8%, r²SCAN's 6% and HISS's 3%. HSE06's changes between metals were off by 22% of the measured changes, within our bar of 50%. In crystalline ZnO, the (0/−1) level's depth under the conduction edge was compared with a measured optical threshold. HSE06's was 45% too shallow (0.95 eV), which misses our bar of 0.3 eV, r²SCAN's 72%, DD-PBE0's 30% and HISS's 27%, though a threshold can overstate a level's depth. There HSE06 puts most of the neutral form's hole on N, as is observed. The level's change between oxides is unchecked. HSE06's gap of amorphous InGaZnO₄ is 21% under measured ones, and DD-PBE0's and HISS's are 8 to 9% over.", "cell": {"atoms": "In24 Ga24 Zn24 O96", "side_Å": 13.92, "film's_density_g/cm³": 4.75}, "site": "cell 1, site 149 (In2Ga), an O that was chosen at random, apart from its cell's others", "that_O_in_the_perfect_film": {"its_metals_(and_how_many_O_each_has)": "Ga at 1.81 Å (4 O), In at 2.05 Å (4 O), In at 2.21 Å (6 O)", "Bader_charge_e": -1.3, "electron's_potential_energy_over_the_mean_at_O_eV": -0.13, "atoms_within_3.5_Å_of_it_xyz": "O 0.00 0.00 0.00; Ga 0.68 0.73 -1.51; In -0.25 -1.23 1.62; In -2.04 -0.12 -0.85; O -1.48 -2.32 0.34; O -0.88 1.52 -2.19; O -2.74 0.74 0.94; O 1.59 -0.32 -2.68; O -1.81 -1.54 -2.33; O 1.80 2.22 -1.76"}, "cell's_gap_eV": {"r²SCAN": 1.61, "HSE06": 2.76, "DD-PBE0": 4.31, "HISS": 3.64, "HSE06, relaxed": 2.82}, "calculated_static_permittivity_in_the_correction": 8.0, "charges": [{"charge": "+1", "starting_structures": "29", "it_is": "N bonded to an O", "bonds": ["O–N at 1.463 Å"], "its_anions": [{"atom": "O", "its_metals_(and_how_many_O_each_has)": "In at 2.11 Å (5 O)", "Bader_charge_e": -0.8}, {"atom": "N", "its_metals_(and_how_many_O_each_has)": "Ga at 1.90 Å (3 O), In at 2.11 Å (3 O), In at 2.24 Å (3 O)", "Bader_charge_e": -0.88}], "from_the_chosen_site_Å": 1.24, "film's_change": {"furthest_move": "O by 3.25 Å", "move_over_0.5_Å": "5 O, 3 In and 3 Zn", "bonds_broken": "3 In–O and 4 Zn–O", "bonds_made": "2 In–O and 2 Zn–O"}, "atoms_within_3.5_Å_xyz": "O 0.26 -0.68 -0.02; N -0.26 0.68 0.02; Ga 0.68 1.80 -1.20; In -1.08 0.57 1.96; In -0.32 -1.81 -1.70; In -2.36 0.48 -0.73; O -2.56 -0.69 1.01; O 1.76 0.84 -2.31; O -2.14 -0.91 -2.17; O -0.67 2.75 -2.03", "its_own_atoms'_wavenumbers_cm⁻¹": [856, 735, 464, 395, 278, 212], "highest_filled_Kohn–Sham_level,_where_it's_over_the_valence_edge_and_lies_at_the_defect,_from_the_conduction_edge_eV": {"r²SCAN": -1.09, "HSE06": -2.04, "DD-PBE0": -3.5, "HISS": -2.83, "HSE06, relaxed": -2.08}, "formation_energy_eV": {"r²SCAN": 5.87, "HSE06": 6.09, "DD-PBE0": 6.81, "HISS": 6.7, "HSE06, relaxed": 6.13}, "of_which_the_images'_correction_in_r²SCAN_eV": 0.1, "to_add_for_a_free_energy_eV": {"against": "1 bar of N₂ and 0.2 bar of O₂"}}, {"charge": "0", "starting_structures": "8, of which 2 shared their charge with a band, or had no bond to hold it", "its_anions": [{"atom": "N", "its_metals_(and_how_many_O_each_has)": "Ga at 1.87 Å (3 O), In at 2.10 Å (3 O), In at 2.24 Å (5 O)", "Bader_charge_e": -1.12, "spin": 0.82}], "atoms_with_at_least_0.1_of_the_hole's_spin": [{"atom": "N", "its_metals_(and_how_many_O_each_has)": "Ga at 1.87 Å (3 O), In at 2.10 Å (3 O), In at 2.24 Å (5 O)", "Bader_charge_e": -1.12, "spin": 0.82, "is_the_defect's_own_atom": true}], "from_the_chosen_site_Å": 0.05, "film's_change": {"furthest_move": "O by 0.18 Å"}, "atoms_within_3.5_Å_xyz": "N 0.00 0.00 0.00; Ga 0.69 0.77 -1.56; In -0.29 -1.23 1.67; In -2.05 -0.16 -0.88; O -1.45 -2.36 0.33; O -0.87 1.55 -2.26; O -2.75 0.74 0.92; O 1.55 -0.31 -2.73; O -1.86 -1.60 -2.35; O 1.80 2.25 -1.86", "formation_energy_eV": {"r²SCAN": 4.44, "HSE06": 4.5, "DD-PBE0": 4.5, "HISS": 4.57, "HSE06, relaxed": 4.5}}, {"charge": "−1", "starting_structures": "25", "it_is": "a nitride ion", "its_anions": [{"atom": "N", "its_metals_(and_how_many_O_each_has)": "Ga at 1.85 Å (3 O), In at 2.08 Å (3 O), In at 2.25 Å (5 O), In at 2.30 Å (4 O)", "Bader_charge_e": -1.53}], "from_the_chosen_site_Å": 0.69, "film's_change": {"furthest_move": "Zn by 0.75 Å", "move_over_0.5_Å": "1 Zn and 1 In", "bonds_broken": "1 In–O and 1 Zn–O", "bonds_made": "1 Zn–O"}, "atoms_within_3.5_Å_xyz": "N 0.00 0.00 0.00; Ga 0.61 1.23 -1.25; In -0.42 -0.57 1.96; In -2.16 0.33 -0.52; In -0.36 -2.07 -0.93; O -1.87 -1.64 0.81; O -1.92 -1.15 -1.99; O 1.45 0.37 -2.61; O -0.91 2.15 -1.91; O -2.68 1.41 1.27", "its_own_atoms'_wavenumbers_cm⁻¹": [794, 441, 363], "highest_filled_Kohn–Sham_level,_where_it's_over_the_valence_edge_and_lies_at_the_defect,_from_the_conduction_edge_eV": {"r²SCAN": -1.08, "HSE06": -2.0, "DD-PBE0": -3.44, "HISS": -2.75, "HSE06, relaxed": -2.08}, "formation_energy_eV": {"r²SCAN": 3.76, "HSE06": 3.62, "DD-PBE0": 3.12, "HISS": 3.59, "HSE06, relaxed": 3.58}, "of_which_the_images'_correction_in_r²SCAN_eV": 0.14, "to_add_for_a_free_energy_eV": {"against": "1 bar of N₂ and 0.2 bar of O₂"}}], "between_the_charges'_forms_in_r²SCAN_Å": {"+1 and 0": 1.3, "+1 and −1": 0.6, "0 and −1": 0.7}, "levels_from_the_conduction_edge_eV": {"(+1/−1)": {"r²SCAN": -1.06, "HSE06": -1.24, "DD-PBE0": -1.85, "HISS": -1.55, "HSE06, relaxed": -1.28}, "(+1/0)": {"r²SCAN": -1.43, "HSE06": -1.59, "DD-PBE0": -2.31, "HISS": -2.12, "HSE06, relaxed": -1.63}, "(0/−1)": {"r²SCAN": -0.68, "HSE06": -0.88, "DD-PBE0": -1.38, "HISS": -0.98, "HSE06, relaxed": -0.92}}, "those_levels_over_the_valence_edge_eV": {"(+1/−1)": {"r²SCAN": 0.56, "HSE06": 1.52, "DD-PBE0": 2.47, "HISS": 2.09, "HSE06, relaxed": 1.54}, "(+1/0)": {"r²SCAN": 0.18, "HSE06": 1.17, "DD-PBE0": 2.01, "HISS": 1.52, "HSE06, relaxed": 1.19}, "(0/−1)": {"r²SCAN": 0.93, "HSE06": 1.87, "DD-PBE0": 2.93, "HISS": 2.66, "HSE06, relaxed": 1.89}}, "correlation_energy_U,_the_second_electron's_level_less_the_first's_eV": {"r²SCAN": 0.75, "HSE06": 0.7, "DD-PBE0": 0.92, "HISS": 1.14, "HSE06, relaxed": 0.7}, "stablest_of_these_charges_at_the_conduction_edge,_before_any_hop": {"r²SCAN": "−1", "HSE06": "−1", "DD-PBE0": "−1", "HISS": "−1", "HSE06, relaxed": "−1"}, "those_methods_agree_on_it": true, "note_on_the_runs": "A run of rough relaxations has up to four, with the time of all and the steps of the longest.", "run_times": ["rough r²SCAN relaxations of a search, in our DFT code, 32 runs (168 atoms): 141 to 3,632 s each on 4 vCPUs (AMD EPYC, Intel Xeon).", "relaxations with a learned potential, and not DFT, 2 runs (168 atoms): 5 to 7 s each on one shared H100.", "r²SCAN relaxation and single point, in our DFT code, 3 runs (168 atoms): 281 to 418 s each on 8 vCPUs (AMD EPYC, AMD EPYC 9755, Intel Xeon).", "single points in HSE06, DD-PBE0, HISS, with the search for lower states, in our DFT code, 3 runs (168 atoms): 47 to 116 s each on one H100.", "HSE06 relaxation and single point, in our DFT code, 3 runs (168 atoms): 25 to 51 s each on one H100.", "r²SCAN force constants by finite differences, in our DFT code, 3 runs (168 atoms): 292 to 874 s each on 8 vCPUs (AMD EPYC, AMD EPYC 9755, Intel Xeon).", "the molecule N₂ in each method, with its modes, in our DFT code (2 atoms): 230 s on 8 vCPUs (AMD EPYC).", "the molecule O₂ in each method, in our DFT code (2 atoms): 75 s on one H200.", "rough r²SCAN relaxations of a search, in our DFT code (168 atoms): 8 s on one H200.", "r²SCAN relaxation and single point, in our DFT code (168 atoms): 14 s on one H200.", "single points in HSE06, DD-PBE0, HISS, with the search for lower states, in our DFT code (168 atoms): 44 s on one H200.", "HSE06 relaxation and single point, in our DFT code (168 atoms): 23 s on one H200.", "single points in r²SCAN, HSE06, DD-PBE0, HISS, with the search for lower states, in our DFT code (168 atoms): 162 s on one H200.", "single points in HSE06, with the search for lower states, in our DFT code (168 atoms): 43 s on one H200."]}